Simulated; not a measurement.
{"formula": "C16H18ClNO2S", "space_group": "P-1", "property": "band gap", "method": {"name": "HSE06, without phonons or spin–orbit coupling, but for the values that name the coupling", "program": "dft", "known_error": "In our tests on crystals of molecules or rare-gas atoms, HSE06's gap was 2 to 4.6 eV narrower than our G₀W₀'s and 3.8 narrower than one measured band gap, though 0.3 above one edge of absorption."}, "notes": ["Coordinates of k are in the reciprocal axes of the conventional cell."], "values": {"band_gap_eV": 4.71, "gap_type": "indirect, but nearly direct", "valence_top_at": "zone-boundary point k = (0, 0.5, −0.5)", "conduction_bottom_at": "zone-boundary point k = (0, 0, 0.5)", "least_direct_gap_eV": 4.73, "least_direct_gap_at": "zone-boundary point k = (0, 0, 0.5)", "band_gap_with_spin_orbit_eV": 4.71}, "structure": {"cell": {"a": 8.28, "b": 9.883, "c": 10.211, "alpha": 114.67, "beta": 92.41, "gamma": 97.94}, "sites": [["C", "2i", 0.0004, 0.1403, 0.2077], ["C", "2i", 0.0158, 0.4249, 0.7675], ["C", "2i", 0.0365, 0.6924, 0.1754], ["C", "2i", 0.0979, 0.8234, 0.875], ["C", "2i", 0.0918, 0.8609, 0.6673], ["C", "2i", 0.1664, 0.1493, 0.8306], ["C", "2i", 0.1921, 0.7344, 0.6443], ["C", "2i", 0.2304, 0.0047, 0.74], ["C", "2i", 0.256, 0.7981, 0.8062], ["C", "2i", 0.3433, 0.958, 0.8332], ["C", "2i", 0.3709, 0.3049, 0.5889], ["C", "2i", 0.413, 0.5529, 0.1574], ["C", "2i", 0.4121, 0.2251, 0.6663], ["C", "2i", 0.438, 0.4572, 0.6403], ["C", "2i", 0.4527, 0.4719, 0.234], ["C", "2i", 0.4804, 0.7046, 0.2065], ["H", "2i", -0.004, 0.1001, 0.6591], ["H", "2i", -0.0057, 0.3741, 0.6492], ["H", "2i", 0.0196, 0.8571, 0.574], ["H", "2i", 0.0547, 0.4832, 0.1906], ["H", "2i", 0.0062, 0.644, 0.0582], ["H", "2i", 0.0764, 0.8231, 0.9785], ["H", "2i", 0.1145, 0.6235, 0.6053], ["H", "2i", 0.1182, 0.105, 0.1853], ["H", "2i", 0.1463, 0.4717, 0.7989], ["H", "2i", 0.1687, 0.7318, 0.2006], ["H", "2i", 0.2891, 0.7306, 0.5739], ["H", "2i", 0.334, 0.7361, 0.8403], ["H", "2i", 0.2865, 0.2478, 0.4906], ["H", "2i", 0.3585, 0.0401, 0.9459], ["H", "2i", 0.3302, 0.4956, 0.0582], ["H", "2i", 0.3982, 0.3538, 0.1938], ["H", "2i", 0.4042, 0.5202, 0.5816], ["H", "2i", 0.451, 0.7663, 0.1452], ["O", "2i", 0.1943, 0.0058, 0.4754], ["O", "2i", 0.2259, 0.2324, 0.956], ["N", "2i", 0.0423, 0.1758, 0.7611], ["S", "2i", 0.3316, 0.026, 0.5855], ["Cl", "2i", 0.4477, 0.0513, 0.2165]], "relaxed_in": "r²SCAN+rVV10", "starting_structure": "a measured one from the Crystallography Open Database"}, "ground_state": {"method": "r²SCAN+rVV10", "program": "dft", "energy_above_hull_meV_per_atom": 233, "band_gap_eV": 3.73, "magnetic_order": "none"}, "notes_on_the_results": {"notes": ["Spin–orbit coupling doesn't change the gap in r²SCAN on this structure, and so is taken not to change HSE06's."]}, "run_times": {"this_property": ["HSE06 single point with band energies (78 atoms, 8 k-points, bands at 4 k-points): 35 s on 32 vCPUs (Intel Xeon).", "r²SCAN single point, 2 runs (78 atoms): 18 s (18 k-points) and 43 s (60 k-points) on 16 vCPUs (Intel Xeon).", "r²SCAN single point with band energies, 2 runs (78 atoms, 18 k-points): 28 s (bands at 15 k-points) and 68 s (bands at 69 k-points) on 16 vCPUs (Intel Xeon).", "r²SCAN+SOC single point with band energies (78 atoms, 18 k-points, with a search for the band edges over many further k-points): 52 s on 16 vCPUs (Intel Xeon).", "Together these used 74 vCPU-minutes.", "Of these, the runs added for a study of the band edges with spin–orbit coupling (methods run: r²SCAN, r²SCAN+SOC) used 56 vCPU-minutes.", "A calculation may also rest on runs that weren't added for it."]}}